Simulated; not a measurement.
{"material": "amorphous B₀.₉Ti₀.₁O₁.₅₅ on GaP", "family": "amorphous insulators on silicon, germanium and other cubic channels", "design": {"channel": "GaP", "host": "B", "guest": "Ti", "share": 0.1, "nitrogen": 0}, "what": "one periodic stack of amorphous B₀.₉Ti₀.₁O₁.₅₅ and GaP(001), with two interfaces", "formula": "Ga48Ti6B52O102P40", "method": "A stack is periodic, with two abrupt interfaces on GaP(001), and has no native oxide, interlayer, hydrogen or fixed charge. Both of the channel's faces end in Ga. The insulator has just enough extra anions to take the electrons of the faces' cut bonds. The insulator was melted and quenched between the faces by the learned potential PET-MAD, with every mass set to 25 u, under restraints that keep the channel whole, its back bonds free of anions, the anions apart and the film unpolarised. Then r²SCAN relaxed it for up to about eight steps at one k-point, with the channel's inner planes held, and lined up the two sides by the potentials at their atoms. The insulator's edges are medians over 6 cells of the glass alone, which PET-MAD quenched and r²SCAN relaxed. They are from PBE0 with 1/ε∞ of exact exchange, in one snapshot of PET-MAD's zero-point and 300 K vibrations. The channel's edges are HSE06's at r²SCAN's lattice, with the valence edge raised as spin–orbit coupling raises r²SCAN's. The code is our DFT code, but for the channel's lattice and spin–orbit shift and the glass's ε∞, which are VASP's.", "check_against_measurements": {"summary": "This method failed its check, against internal photoemission from one group on 12 channels and photoemission from seven groups on silicon. Between channels, a change in the insulator's conduction edge over the channel's valence edge was 0.68 eV off (root mean square), where 0.5 was allowed and predicting no change gives 0.70. A change of insulator was 0.69 eV off for electrons, against 0.64, and 0.87 for holes, against 0.92. Without silica, both were about twice as far off as predicting no change. Against internal photoemission, the conduction edges of insulators other than silica lay 0.5 eV too low on silicon, on average, and 0.5 eV too high on germanium. Barriers for holes were 0.7 eV too high on average, and Al₂O₃'s and HfO₂'s on silicon 0.9 to 2.3 eV too high. Nine of the alloy channels weren't compared, SiGe among them. The channel's gap, which the barrier for electrons subtracts, is unchecked, as are the density, the permittivity and the bonds.", "properties": {}}, "caveats": ["The potential feels no long-range field, and it sets where the ions near the interface end up, and so the interface's dipole. Melting eight pairs again in r²SCAN moved their mean barriers by up to 0.7 eV, and the standard errors leave that out.", "A stack has a gap if r²SCAN gives it over 0.3 eV at its one k-point. The others are averaged in, and the mean is unsound if they are the majority.", "By our own rule, a cell is partly crystallised if its cations' strongest Bragg peak is over half a perfect crystal's. Glassy ones have 0.15 to 0.4 of it, and some lie between.", "The hybrid's gaps of these glasses can miss those of real films by about 2 eV either way. Silica's is 9.9 eV against a measured 8.9 (Afanas'ev and Stesmans, 2000)."], "this_stack": {"electron_barrier_ev": 2.61, "hole_barrier_ev": 3.825, "r2scan_gap_at_one_k_point_ev": 2.338}, "mean_of_all_stacks": {"electron_barrier_ev": 2.242, "hole_barrier_ev": 4.193, "percent_with_a_gap": 90.0}, "partly_crystallised": false, "strongest_bragg_peak_of_the_cations": 0.181, "mean_atom_of_the_channel_faces": {"bonds_to_insulator_anions": 2.188, "bonds_to_insulator_cations": 0.0, "bonds_along_the_face": 0.0, "share_with_under_four_bonds": 0.062}, "largest_force_left_ev_angstrom": 0.121, "quench_ps": 13.8, "structure_from_learned_potential": {"lattice_angstrom": [[10.9, 0.0, 0.0], [0.0, 10.9, 0.0], [0.0, 0.0, 33.869]], "sites_fractional": [["Ga", 0.9986, 0.9794, 0.3994], ["Ga", 0.2506, 0.2672, 0.4025], ["Ga", 0.0114, 0.5346, 0.4159], ["Ga", 0.241, 0.7337, 0.3984], ["Ga", 0.4867, 0.9876, 0.3911], ["Ga", 0.7195, 0.2141, 0.4102], ["Ga", 0.4996, 0.4985, 0.4019], ["Ga", 0.7553, 0.7583, 0.3898], ["P", 0.1203, 0.3869, 0.3645], ["P", 0.3628, 0.1286, 0.361], ["P", 0.1248, 0.866, 0.3588], ["P", 0.3787, 0.6198, 0.3606], ["P", 0.6251, 0.362, 0.3666], ["P", 0.872, 0.124, 0.3668], ["P", 0.6231, 0.8771, 0.3544], ["P", 0.8831, 0.6175, 0.3624], ["Ga", 0.0025, 0.2554, 0.3251], ["Ga", 0.2457, 0.9984, 0.3209], ["Ga", 0.9972, 0.744, 0.3205], ["Ga", 0.2465, 0.4951, 0.3223], ["Ga", 0.4974, 0.2491, 0.3224], ["Ga", 0.7568, 0.0076, 0.3206], ["Ga", 0.4966, 0.7441, 0.3195], ["Ga", 0.7508, 0.4942, 0.324], ["P", 0.125, 0.125, 0.2816], ["P", 0.375, 0.375, 0.2816], ["P", 0.125, 0.625, 0.2816], ["P", 0.375, 0.875, 0.2816], ["P", 0.625, 0.125, 0.2816], ["P", 0.875, 0.375, 0.2816], ["P", 0.625, 0.625, 0.2816], ["P", 0.875, 0.875, 0.2816], ["Ga", 0.0, 0.0, 0.2414], ["Ga", 0.25, 0.25, 0.2414], ["Ga", 0.0, 0.5, 0.2414], ["Ga", 0.25, 0.75, 0.2414], ["Ga", 0.5, 0.0, 0.2414], ["Ga", 0.75, 0.25, 0.2414], ["Ga", 0.5, 0.5, 0.2414], ["Ga", 0.75, 0.75, 0.2414], ["P", 0.125, 0.375, 0.2011], ["P", 0.375, 0.125, 0.2011], ["P", 0.125, 0.875, 0.2011], ["P", 0.375, 0.625, 0.2011], ["P", 0.625, 0.375, 0.2011], ["P", 0.875, 0.125, 0.2011], ["P", 0.625, 0.875, 0.2011], ["P", 0.875, 0.625, 0.2011], ["Ga", 0.0, 0.25, 0.1609], ["Ga", 0.25, 0.0, 0.1609], ["Ga", 0.0, 0.75, 0.1609], ["Ga", 0.25, 0.5, 0.1609], ["Ga", 0.5, 0.25, 0.1609], ["Ga", 0.75, 0.0, 0.1609], ["Ga", 0.5, 0.75, 0.1609], ["Ga", 0.75, 0.5, 0.1609], ["P", 0.125, 0.125, 0.1207], ["P", 0.375, 0.375, 0.1207], ["P", 0.125, 0.625, 0.1207], ["P", 0.375, 0.875, 0.1207], ["P", 0.625, 0.125, 0.1207], ["P", 0.875, 0.375, 0.1207], ["P", 0.625, 0.625, 0.1207], ["P", 0.875, 0.875, 0.1207], ["Ga", 0.9995, 0.9973, 0.0818], ["Ga", 0.2537, 0.2494, 0.0818], ["Ga", 0.9959, 0.5022, 0.0806], ["Ga", 0.2492, 0.751, 0.0821], ["Ga", 0.5001, 0.9984, 0.0805], ["Ga", 0.7488, 0.2541, 0.0805], ["Ga", 0.5024, 0.501, 0.0795], ["Ga", 0.7478, 0.7499, 0.0785], ["P", 0.1237, 0.3702, 0.0421], ["P", 0.3765, 0.1273, 0.0418], ["P", 0.124, 0.8734, 0.0428], ["P", 0.3792, 0.6375, 0.0411], ["P", 0.6308, 0.3807, 0.0386], ["P", 0.8737, 0.1215, 0.0423], ["P", 0.6123, 0.8683, 0.0373], ["P", 0.8768, 0.6263, 0.0382], ["Ga", 0.0183, 0.2236, 0.0042], ["Ga", 0.2487, 0.9993, 0.0042], ["Ga", 0.0048, 0.7547, 0.0002], ["Ga", 0.2344, 0.5226, 0.0112], ["Ga", 0.5081, 0.245, 0.0024], ["Ga", 0.7222, 0.0187, 0.0061], ["Ga", 0.4524, 0.7871, 0.9928], ["Ga", 0.7707, 0.4898, 0.9966], ["B", 0.7634, 0.5416, 0.543], ["O", 0.8473, 0.0437, 0.7352], ["B", 0.4118, 0.3134, 0.5356], ["O", 0.3872, 0.7311, 0.8191], ["O", 0.7395, 0.2128, 0.9219], ["B", 0.317, 0.3711, 0.9469], ["Ti", 0.9625, 0.6878, 0.5034], ["O", 0.4396, 0.8829, 0.7438], ["O", 0.7126, 0.7867, 0.4461], ["B", 0.6474, 0.4467, 0.7192], ["B", 0.5253, 0.8641, 0.5668], ["B", 0.4407, 0.794, 0.85], ["B", 0.5065, 0.6857, 0.9134], ["O", 0.9103, 0.8537, 0.9695], ["B", 0.6342, 0.1443, 0.8052], ["O", 0.0596, 0.6559, 0.6203], ["O", 0.7076, 0.18, 0.7096], ["O", 0.365, 0.0051, 0.7954], ["O", 0.4274, 0.9408, 0.5641], ["O", 0.3292, 0.3018, 0.5649], ["B", 0.091, 0.9451, 0.6606], ["O", 0.5344, 0.1067, 0.8262], ["O", 0.5328, 0.3081, 0.5429], ["O", 0.3456, 0.9004, 0.9764], ["O", 0.3845, 0.8707, 0.418], ["O", 0.1098, 0.0198, 0.4362], ["B", 0.3026, 0.9447, 0.5674], ["O", 0.1802, 0.2228, 0.4484], ["O", 0.754, 0.1725, 0.5532], ["B", 0.637, 0.6849, 0.4509], ["B", 0.6591, 0.2994, 0.9076], ["B", 0.8837, 0.3363, 0.4596], ["O", 0.1231, 0.7384, 0.5089], ["B", 0.0835, 0.588, 0.7168], ["Ti", 0.7577, 0.3775, 0.7943], ["O", 0.4524, 0.9868, 0.4735], ["B", 0.3995, 0.3894, 0.465], ["O", 0.6628, 0.0848, 0.771], ["O", 0.6274, 0.1398, 0.9805], ["B", 0.2932, 0.6279, 0.7447], ["B", 0.3432, 0.9197, 0.7665], ["O", 0.6409, 0.9115, 0.5648], ["B", 0.1627, 0.5756, 0.9441], ["O", 0.3806, 0.3655, 0.4257], ["O", 0.8886, 0.378, 0.9792], ["O", 0.7727, 0.0075, 0.9519], ["O", 0.6414, 0.4069, 0.7579], ["O", 0.1302, 0.1008, 0.9802], ["B", 0.4655, 0.0027, 0.8197], ["O", 0.249, 0.9956, 0.5999], ["B", 0.9682, 0.1867, 0.8382], ["B", 0.5448, 0.0722, 0.4652], ["B", 0.2929, 0.9981, 0.6381], ["O", 0.0081, 0.2372, 0.9486], ["B", 0.508, 0.1014, 0.6485], ["O", 0.4845, 0.5589, 0.5351], ["O", 0.6729, 0.5657, 0.7109], ["O", 0.7516, 0.6488, 0.7708], ["O", 0.6057, 0.7574, 0.7342], ["Ti", 0.7145, 0.0448, 0.5871], ["O", 0.8761, 0.5969, 0.5396], ["O", 0.7332, 0.434, 0.525], ["O", 0.6044, 0.093, 0.6228], ["O", 0.8783, 0.8731, 0.4205], ["O", 0.1415, 0.2713, 0.6293], ["O", 0.6964, 0.4168, 0.9045], ["B", 0.8313, 0.8358, 0.4563], ["B", 0.2156, 0.8212, 0.5092], ["B", 0.9763, 0.4013, 0.7387], ["O", 0.0105, 0.6387, 0.6888], ["B", 0.1107, 0.8812, 0.7697], ["B", 0.3781, 0.8971, 0.4579], ["O", 0.4386, 0.7552, 0.8879], ["O", 0.5899, 0.144, 0.4927], ["O", 0.0376, 0.9566, 0.748], ["O", 0.5128, 0.1867, 0.6778], ["O", 0.9822, 0.0898, 0.8209], ["B", 0.6641, 0.5294, 0.9195], ["O", 0.231, 0.8703, 0.7603], ["O", 0.4028, 0.345, 0.9736], ["O", 0.5386, 0.2677, 0.9002], ["O", 0.708, 0.5679, 0.9548], ["B", 0.1077, 0.1258, 0.4575], ["O", 0.0802, 0.4602, 0.856], ["O", 0.7708, 0.2705, 0.4601], ["B", 0.9149, 0.0751, 0.6361], ["O", 0.9843, 0.0228, 0.9304], ["O", 0.0665, 0.252, 0.5462], ["Ti", 0.6783, 0.2706, 0.519], ["O", 0.0397, 0.8325, 0.6598], ["O", 0.8807, 0.1965, 0.6364], ["Ti", 0.9958, 0.3074, 0.6527], ["B", 0.9957, 0.3913, 0.8754], ["B", 0.6767, 0.6561, 0.739], ["O", 0.0197, 0.0475, 0.6565], ["O", 0.9994, 0.3344, 0.7056], ["O", 0.2493, 0.5996, 0.852], ["O", 0.1663, 0.117, 0.9092], ["O", 0.9493, 0.3365, 0.4944], ["O", 0.5879, 0.6024, 0.8974], ["B", 0.1523, 0.5524, 0.8706], ["B", 0.2742, 0.1784, 0.9083], ["O", 0.8628, 0.8803, 0.7824], ["B", 0.8045, 0.6221, 0.8063], ["B", 0.0525, 0.5337, 0.6107], ["O", 0.3668, 0.326, 0.4967], ["Ti", 0.1708, 0.3253, 0.5798], ["O", 0.4112, 0.024, 0.6465], ["B", 0.4815, 0.7673, 0.7371], ["O", 0.0314, 0.5129, 0.7447], ["B", 0.9364, 0.7974, 0.8011], ["O", 0.2146, 0.9627, 0.6672], ["O", 0.8889, 0.7009, 0.822], ["O", 0.1212, 0.6305, 0.9785], ["B", 0.5596, 0.6366, 0.5589], ["B", 0.0776, 0.109, 0.9388], ["O", 0.9194, 0.3899, 0.4261], ["B", 0.9403, 0.3439, 0.9442], ["O", 0.9475, 0.289, 0.8571], ["O", 0.5861, 0.6678, 0.4866], ["O", 0.7809, 0.5135, 0.825], ["O", 0.9714, 0.4556, 0.6293], ["O", 0.6204, 0.622, 0.4171], ["O", 0.8763, 0.8353, 0.4924], ["O", 0.9555, 0.4182, 0.9124], ["O", 0.5036, 0.7404, 0.5718], ["O", 0.9333, 0.6159, 0.4589], ["O", 0.16, 0.6134, 0.4231], ["O", 0.6221, 0.3682, 0.6893], ["B", 0.3006, 0.6401, 0.8176], ["O", 0.5825, 0.0596, 0.9158], ["O", 0.4725, 0.4962, 0.4665], ["B", 0.7379, 0.1012, 0.7391], ["O", 0.898, 0.3558, 0.7669], ["O", 0.2063, 0.616, 0.7161], ["O", 0.2999, 0.823, 0.4783], ["O", 0.6775, 0.6075, 0.5656], ["O", 0.2538, 0.4869, 0.9551], ["O", 0.4963, 0.903, 0.8417], ["O", 0.4888, 0.6884, 0.9526], ["O", 0.0289, 0.1339, 0.4891], ["O", 0.2645, 0.5926, 0.7826], ["O", 0.2242, 0.9034, 0.5393], ["B", 0.0153, 0.2414, 0.5099], ["B", 0.614, 0.2435, 0.6926], ["B", 0.5121, 0.5709, 0.497], ["O", 0.5898, 0.0841, 0.4259], ["B", 0.5018, 0.1468, 0.9032], ["B", 0.9144, 0.9631, 0.7566], ["O", 0.1329, 0.4879, 0.5834], ["O", 0.2703, 0.3045, 0.9173], ["O", 0.0621, 0.8039, 0.7978], ["O", 0.3791, 0.1185, 0.8992], ["B", 0.8961, 0.9601, 0.9491], ["O", 0.849, 0.9929, 0.6145], ["B", 0.0398, 0.7091, 0.6562], ["O", 0.4084, 0.6654, 0.7347], ["O", 0.7033, 0.24, 0.8195], ["O", 0.1274, 0.6004, 0.9079], ["B", 0.6819, 0.1073, 0.9378]]}, "structure_after_r2scan": {"lattice_angstrom": [[10.9, 0.0, 0.0], [0.0, 10.9, 0.0], [0.0, 0.0, 33.869]], "sites_fractional": [["Ga", 0.9967, 0.9838, 0.4001], ["Ga", 0.2481, 0.2683, 0.4028], ["Ga", 0.0059, 0.5384, 0.4156], ["Ga", 0.2375, 0.7315, 0.3989], ["Ga", 0.4914, 0.9886, 0.3905], ["Ga", 0.7187, 0.2192, 0.4099], ["Ga", 0.4991, 0.5004, 0.4026], ["Ga", 0.7553, 0.7606, 0.3893], ["P", 0.1187, 0.3877, 0.3645], ["P", 0.3638, 0.13, 0.3617], ["P", 0.1256, 0.8697, 0.3601], ["P", 0.3776, 0.6213, 0.3612], ["P", 0.6231, 0.3647, 0.3666], ["P", 0.8713, 0.1272, 0.3668], ["P", 0.6243, 0.8774, 0.3535], ["P", 0.8826, 0.6205, 0.362], ["Ga", 0.0027, 0.2557, 0.3248], ["Ga", 0.2474, 0.9999, 0.3211], ["Ga", 0.9991, 0.7469, 0.3207], ["Ga", 0.2465, 0.4954, 0.3223], ["Ga", 0.4973, 0.2497, 0.3224], ["Ga", 0.758, 0.0088, 0.3205], ["Ga", 0.4959, 0.744, 0.3195], ["Ga", 0.7502, 0.4949, 0.324], ["P", 0.125, 0.125, 0.2816], ["P", 0.375, 0.375, 0.2816], ["P", 0.125, 0.625, 0.2816], ["P", 0.375, 0.875, 0.2816], ["P", 0.625, 0.125, 0.2816], ["P", 0.875, 0.375, 0.2816], ["P", 0.625, 0.625, 0.2816], ["P", 0.875, 0.875, 0.2816], ["Ga", 0.0, 0.0, 0.2414], ["Ga", 0.25, 0.25, 0.2414], ["Ga", 0.0, 0.5, 0.2414], ["Ga", 0.25, 0.75, 0.2414], ["Ga", 0.5, 0.0, 0.2414], ["Ga", 0.75, 0.25, 0.2414], ["Ga", 0.5, 0.5, 0.2414], ["Ga", 0.75, 0.75, 0.2414], ["P", 0.125, 0.375, 0.2011], ["P", 0.375, 0.125, 0.2011], ["P", 0.125, 0.875, 0.2011], ["P", 0.375, 0.625, 0.2011], ["P", 0.625, 0.375, 0.2011], ["P", 0.875, 0.125, 0.2011], ["P", 0.625, 0.875, 0.2011], ["P", 0.875, 0.625, 0.2011], ["Ga", 0.0, 0.25, 0.1609], ["Ga", 0.25, 0.0, 0.1609], ["Ga", 0.0, 0.75, 0.1609], ["Ga", 0.25, 0.5, 0.1609], ["Ga", 0.5, 0.25, 0.1609], ["Ga", 0.75, 0.0, 0.1609], ["Ga", 0.5, 0.75, 0.1609], ["Ga", 0.75, 0.5, 0.1609], ["P", 0.125, 0.125, 0.1207], ["P", 0.375, 0.375, 0.1207], ["P", 0.125, 0.625, 0.1207], ["P", 0.375, 0.875, 0.1207], ["P", 0.625, 0.125, 0.1207], ["P", 0.875, 0.375, 0.1207], ["P", 0.625, 0.625, 0.1207], ["P", 0.875, 0.875, 0.1207], ["Ga", 0.9995, 0.998, 0.0818], ["Ga", 0.2539, 0.2488, 0.0817], ["Ga", 0.9962, 0.5021, 0.0805], ["Ga", 0.2499, 0.7505, 0.082], ["Ga", 0.5003, 0.998, 0.0801], ["Ga", 0.7488, 0.254, 0.0802], ["Ga", 0.5032, 0.5011, 0.0794], ["Ga", 0.7472, 0.7504, 0.0785], ["P", 0.1236, 0.3693, 0.042], ["P", 0.377, 0.1271, 0.0413], ["P", 0.1254, 0.875, 0.0429], ["P", 0.381, 0.6375, 0.0407], ["P", 0.6322, 0.3821, 0.0379], ["P", 0.8748, 0.1222, 0.0418], ["P", 0.6122, 0.868, 0.0364], ["P", 0.8769, 0.6276, 0.0383], ["Ga", 0.0182, 0.2252, 0.0033], ["Ga", 0.2501, 0.9986, 0.0034], ["Ga", 0.0046, 0.7575, 0.0008], ["Ga", 0.2356, 0.5209, 0.0119], ["Ga", 0.5079, 0.2467, 0.0023], ["Ga", 0.7235, 0.019, 0.0059], ["Ga", 0.4527, 0.7854, 0.9917], ["Ga", 0.7738, 0.4908, 0.996], ["B", 0.7487, 0.5529, 0.541], ["O", 0.85, 0.0863, 0.7277], ["B", 0.3913, 0.3461, 0.5376], ["O", 0.3829, 0.7691, 0.8205], ["O", 0.744, 0.2219, 0.923], ["B", 0.3147, 0.3736, 0.947], ["Ti", 0.9563, 0.699, 0.503], ["O", 0.4621, 0.9062, 0.75], ["O", 0.7085, 0.7919, 0.4453], ["B", 0.6451, 0.4691, 0.7153], ["B", 0.5051, 0.8671, 0.5656], ["B", 0.4491, 0.8192, 0.8515], ["B", 0.5134, 0.692, 0.9127], ["O", 0.912, 0.8584, 0.9698], ["B", 0.654, 0.1786, 0.8049], ["O", 0.0098, 0.6841, 0.6183], ["O", 0.6856, 0.1913, 0.7013], ["O", 0.3876, 0.0379, 0.7988], ["O", 0.4065, 0.9422, 0.5631], ["O", 0.3115, 0.3532, 0.5681], ["B", 0.0638, 0.9473, 0.6552], ["O", 0.5674, 0.124, 0.8279], ["O", 0.5117, 0.3249, 0.5441], ["O", 0.3463, 0.8992, 0.9754], ["O", 0.3916, 0.8778, 0.4187], ["O", 0.094, 0.0215, 0.4409], ["B", 0.2842, 0.9675, 0.564], ["O", 0.1734, 0.2243, 0.4479], ["O", 0.7176, 0.1737, 0.5471], ["B", 0.6309, 0.6919, 0.4499], ["B", 0.6655, 0.3083, 0.9078], ["B", 0.8766, 0.3446, 0.459], ["O", 0.1178, 0.7515, 0.5073], ["B", 0.0982, 0.5978, 0.7144], ["Ti", 0.7696, 0.4127, 0.7924], ["O", 0.4347, 0.017, 0.4715], ["B", 0.3884, 0.3989, 0.4656], ["O", 0.6765, 0.133, 0.7683], ["O", 0.6308, 0.1438, 0.9807], ["B", 0.2946, 0.6625, 0.7457], ["B", 0.3634, 0.9617, 0.7677], ["O", 0.6196, 0.916, 0.5605], ["B", 0.1633, 0.5821, 0.9457], ["O", 0.3732, 0.3684, 0.4267], ["O", 0.8939, 0.3812, 0.9786], ["O", 0.7763, 0.0139, 0.9518], ["O", 0.6573, 0.4272, 0.7536], ["O", 0.1305, 0.1005, 0.9799], ["B", 0.4898, 0.0262, 0.8223], ["O", 0.2383, 0.0368, 0.5942], ["B", 0.983, 0.2046, 0.8342], ["B", 0.5241, 0.1024, 0.4606], ["B", 0.2677, 0.0174, 0.6333], ["O", 0.0132, 0.2408, 0.9476], ["B", 0.4774, 0.1237, 0.6452], ["O", 0.4714, 0.5699, 0.5332], ["O", 0.6611, 0.5903, 0.7073], ["O", 0.7979, 0.6497, 0.7579], ["O", 0.6176, 0.7642, 0.7473], ["Ti", 0.6829, 0.0528, 0.5836], ["O", 0.8611, 0.6077, 0.5374], ["O", 0.7164, 0.4474, 0.5216], ["O", 0.5658, 0.0946, 0.6182], ["O", 0.8746, 0.8759, 0.4193], ["O", 0.113, 0.3177, 0.6308], ["O", 0.7045, 0.4248, 0.9024], ["B", 0.8265, 0.8418, 0.4552], ["B", 0.2039, 0.8407, 0.5072], ["B", 0.9761, 0.4186, 0.7358], ["O", 0.0177, 0.6343, 0.686], ["B", 0.1274, 0.9408, 0.7601], ["B", 0.3723, 0.9155, 0.457], ["O", 0.4529, 0.7692, 0.8877], ["O", 0.547, 0.2027, 0.4813], ["O", 0.0482, 0.0119, 0.7387], ["O", 0.4948, 0.2209, 0.6698], ["O", 0.9864, 0.1127, 0.8138], ["B", 0.6711, 0.5362, 0.9185], ["O", 0.2491, 0.948, 0.7531], ["O", 0.3983, 0.3454, 0.9742], ["O", 0.5437, 0.2785, 0.9012], ["O", 0.7121, 0.5714, 0.9545], ["B", 0.0996, 0.1317, 0.46], ["O", 0.0914, 0.4802, 0.8569], ["O", 0.7682, 0.2734, 0.4599], ["B", 0.8958, 0.0892, 0.6298], ["O", 0.9875, 0.0248, 0.9295], ["O", 0.0574, 0.2806, 0.5476], ["Ti", 0.6509, 0.2885, 0.5165], ["O", 0.0036, 0.8426, 0.6658], ["O", 0.8651, 0.2115, 0.631], ["Ti", 0.9579, 0.341, 0.6477], ["B", 0.0128, 0.4038, 0.8761], ["B", 0.691, 0.6688, 0.7377], ["O", 0.0033, 0.0539, 0.647], ["O", 0.9499, 0.3668, 0.7004], ["O", 0.2407, 0.6418, 0.8528], ["O", 0.173, 0.1167, 0.9094], ["O", 0.9454, 0.3514, 0.493], ["O", 0.5972, 0.6118, 0.8964], ["B", 0.1541, 0.5787, 0.8719], ["B", 0.2779, 0.1828, 0.9078], ["O", 0.8785, 0.9123, 0.7697], ["B", 0.8354, 0.6513, 0.7971], ["B", 0.0079, 0.5642, 0.6056], ["O", 0.3426, 0.3545, 0.4991], ["Ti", 0.1509, 0.3672, 0.5809], ["O", 0.3727, 0.0576, 0.65], ["B", 0.4941, 0.787, 0.7447], ["O", 0.0636, 0.5078, 0.7402], ["B", 0.9584, 0.8356, 0.7887], ["O", 0.1891, 0.9489, 0.6557], ["O", 0.9168, 0.7367, 0.8099], ["O", 0.1215, 0.6319, 0.9805], ["B", 0.5448, 0.6438, 0.5585], ["B", 0.0819, 0.1088, 0.9385], ["O", 0.9074, 0.3995, 0.4251], ["B", 0.9479, 0.3489, 0.9437], ["O", 0.9737, 0.2991, 0.8572], ["O", 0.5736, 0.6795, 0.4849], ["O", 0.7986, 0.5554, 0.8203], ["O", 0.9241, 0.4807, 0.6201], ["O", 0.6198, 0.6252, 0.4167], ["O", 0.8709, 0.8448, 0.4914], ["O", 0.9676, 0.4268, 0.9128], ["O", 0.4868, 0.7446, 0.5729], ["O", 0.9314, 0.6284, 0.4581], ["O", 0.1574, 0.6104, 0.4228], ["O", 0.6118, 0.3919, 0.6859], ["B", 0.2934, 0.6811, 0.8187], ["O", 0.5868, 0.0695, 0.9159], ["O", 0.4704, 0.5004, 0.4656], ["B", 0.7375, 0.1373, 0.7333], ["O", 0.9136, 0.3784, 0.7687], ["O", 0.2129, 0.6493, 0.7155], ["O", 0.2919, 0.8426, 0.4772], ["O", 0.6635, 0.6161, 0.5645], ["O", 0.2512, 0.4891, 0.9552], ["O", 0.5129, 0.9246, 0.8442], ["O", 0.4862, 0.6847, 0.9515], ["O", 0.0277, 0.1492, 0.4929], ["O", 0.2564, 0.6362, 0.7834], ["O", 0.2043, 0.928, 0.5361], ["B", 0.0106, 0.2604, 0.511], ["B", 0.5981, 0.2671, 0.6865], ["B", 0.503, 0.5807, 0.4955], ["O", 0.5917, 0.0867, 0.4252], ["B", 0.507, 0.1572, 0.9035], ["B", 0.9245, 0.0061, 0.7468], ["O", 0.0974, 0.526, 0.5798], ["O", 0.2703, 0.3086, 0.9165], ["O", 0.083, 0.8534, 0.786], ["O", 0.3851, 0.1276, 0.8978], ["B", 0.8989, 0.9646, 0.9491], ["O", 0.8211, 0.0093, 0.61], ["B", 0.0127, 0.7215, 0.6567], ["O", 0.4124, 0.6952, 0.7374], ["O", 0.7159, 0.2788, 0.8197], ["O", 0.131, 0.6176, 0.91], ["B", 0.6856, 0.1155, 0.9387]]}, "definitions": "The barrier for holes is the channel's valence edge less the insulator's, and that for electrons is the insulator's conduction edge less the channel's. By our own rule, the glass's valence edge passes over one filled level for every 20 anions, which in oxides usually puts it 0.2 to 0.7 eV under the highest, and with nitrogen can put it further. Its conduction edge passes over up to as many empty levels that are spread over fewer than ten atoms.", "run_times": ["r²SCAN and HSE06 on the channel's crystal in our DFT code (8 atoms): 15 s on 16 vCPUs (AMD EPYC).", "melt, quench and vibrations of the glass with PET-MAD, 6 runs (130 atoms): 2,050 to 2,421 s each on 4 vCPUs (Intel Xeon).", "r²SCAN relaxation of the glass in our DFT code, 6 runs (130 atoms): 234 to 874 s each on 16 vCPUs (AMD EPYC).", "levels of the glass in our DFT code, once with HSE06 and twice with dielectric-dependent PBE0, 6 runs (130 atoms): 256 to 439 s each on 16 vCPUs (AMD EPYC).", "melt and quench of the insulator on the channel with PET-MAD, 10 runs (248 atoms): 749 to 1,585 s each on 16 vCPUs (AMD EPYC, Intel Xeon).", "r²SCAN relaxation of the stack in our DFT code, 10 runs (248 atoms): 198 to 351 s each on 16 vCPUs (AMD EPYC, Intel Xeon)."]}